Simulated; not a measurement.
{"formula": "MoTeO6", "space_group": "R-3", "property": "Bader charges", "method": {"name": "r²SCAN, with Bader's analysis of the density", "program": "our DFT code", "known_error": "In our tests on over 100 crystals, our DFT code's and VASP's mean charges of an element differed by 0.01 e in the median, and by about 0.3 e at most, in perchlorates, where our DFT code's match a calculation with all the electrons."}, "notes": ["A Bader charge is not an oxidation state: in a salt it's usually smaller, and in an alloy it also counts how the atoms share the space.", "Our own script averages the atoms' charges, and gives any maximum of the density on a bond between two like atoms of a non-metal or metalloid to those atoms.", "The values leave out spin–orbit coupling.", "The remaining notes are on the crystal's structure and ground state.", "The gap in r²SCAN is typically 20 to 30% too narrow, by our tests."], "structure": {"cell": {"a": 5.05, "c": 13.12}, "sites": [["Mo", "3a", 0, 0, 0], ["Te", "3b", 0, 0, 0.5], ["O", "18f", -0.0002, 0.3927, 0.2506]], "relaxed_in": "r²SCAN", "starting_structure": "a calculated one from the Alexandria database"}, "values": {"mean_charges_e": {"Mo": 2.98, "Te": 3.59, "O": -1.1}, "mean_basin_volumes_Å3": {"Mo": 8.3, "Te": 8.2, "O": 13.3}}, "ground_state": {"method": "r²SCAN", "program": "our DFT code", "energy_above_hull_meV_per_atom": 56, "magnetic_order": "none"}, "run_times": {"this_property": ["Our DFT code, r²SCAN single point with Bader charges (8 atoms, 432 k-points): 10 s on 4 vCPUs (AMD EPYC)."]}}